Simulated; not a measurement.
{"formula": "Sc2TiZnO", "space_group": "P4/mmm", "property": "Bader charges", "method": {"name": "r²SCAN, with Bader's analysis of the density", "program": "our DFT code", "known_error": "In our tests on over 100 crystals, our DFT code's and VASP's mean charges of an element differed by 0.01 e in the median, and by about 0.3 e at most, in perchlorates, where our DFT code's match a calculation with all the electrons."}, "notes": ["A Bader charge is not an oxidation state: in a salt it's usually smaller, and in an alloy it also counts how the atoms share the space.", "Our own script averages the atoms' charges, and gives any maximum of the density on a bond between two like atoms of a non-metal or metalloid to those atoms.", "Electrons between the atoms, as in an electride, count as an atom's unless the density has a maximum there.", "The remaining notes are on the crystal's structure and ground state.", "r²SCAN can give a metal moments that are too large, or that the real one lacks, and can choose the wrong order."], "structure": {"cell": {"a": 4.325, "c": 4.151}, "sites": [["Sc", "2e", 0, 0.5, 0.5], ["Ti", "1a", 0, 0, 0], ["Zn", "1c", 0.5, 0.5, 0], ["O", "1b", 0, 0, 0.5]], "relaxed_in": "r²SCAN", "starting_structure": "a calculated one from the Alexandria database"}, "values": {"mean_charges_e": {"Sc": 1.38, "Ti": 0.87, "Zn": -2.03, "O": -1.6}, "mean_basin_volumes_Å3": {"Sc": 11.8, "Ti": 14.4, "Zn": 28.6, "O": 11.0}}, "ground_state": {"method": "r²SCAN", "program": "our DFT code", "energy_above_hull_meV_per_atom": 58, "magnetic_order": "antiferromagnetic"}, "run_times": {"this_property": ["Our DFT code, r²SCAN single point with Bader charges (10 atoms, 576 k-points, spin-polarised): 59 s on 4 vCPUs (AMD EPYC)."]}}